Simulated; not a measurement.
{"formula": "La5CoZn2", "space_group": "Pbam", "property": "plasma frequency and Fermi velocity", "method": {"name": "r²SCAN", "program": "The DFT code and BoltzTraP2 26.3.1", "known_error": "In our tests on 28 metals, its plasma frequencies missed the measured ones by 13% in the median and were mostly too high, most of all in the magnets Fe and FeSn, at 1.7 and 2.6 times the measured."}, "notes": ["BoltzTraP2 interpolated the bands from 567 irreducible k-points. The sums over the Fermi surface are at 300 K, without spin–orbit coupling. The plasma frequency is Drude's, unscreened. All electrons are taken to have one mean free path λ, which isn't calculated. Correlations that make electrons heavier are left out.", "The remaining notes are on the crystal's structure and ground state.", "r²SCAN puts the magnetic metals Cr, Fe and Co too low in energy beside many of their compounds, so one that has been made can seem unstable, most of all where that element is among its competing phases."], "values": {"plasma_frequency_eV": 2.31, "rms_fermi_velocity_1e5_m_per_s": 2.3, "resistivity_times_mean_free_path_1e-16_ohm_m2": 22.3, "lowest_plasma_frequency_eV": 1.76, "highest_plasma_frequency_eV": 2.97, "resistivity_times_mean_free_path_along_best_axis_1e-16_ohm_m2": 13.7, "resistivity_times_mean_free_path_along_worst_axis_1e-16_ohm_m2": 39.9}, "structure": {"cell": {"a": 8.184, "b": 11.37, "c": 4.949}, "sites": [["La", "2a", 0, 0, 0], ["La", "4g", 0.1387, 0.3098, 0], ["La", "4h", 0.1761, 0.5896, 0.5], ["Co", "2c", 0, 0.5, 0], ["Zn", "4h", 0.0677, 0.8501, 0.5]], "relaxed_in": "r²SCAN", "starting_structure": "a calculated one from the Alexandria database"}, "ground_state": {"method": "r²SCAN", "program": "dft", "energy_above_hull_meV_per_atom": 27, "magnetic_order": "none"}, "notes_on_the_results": {"notes": ["The plasma frequency is 2.97 eV along c, 2.04 along a and 1.76 along b, with a root mean square of 2.31. On their own k-mesh, these sums have 1.11 states per eV and atom at the Fermi level.", "The resistivity times λ is 13.7 × 10⁻¹⁶ Ω m² along c, 27.6 along a and 39.9 along b, with a harmonic mean of 22.3."]}, "run_times": {"this_property": ["r²SCAN single point with band energies, 7 runs (16 atoms, 96 k-points): from 21 s (bands at 40 k-points) to 70 s (bands at 567 k-points) on 16 vCPUs (AMD EPYC), summing to 5.2 min.", "BoltzTraP2, band interpolation and Boltzmann transport, 4 runs (16 atoms, 13 bands): from 2 s (40 irreducible k-points) to 4 s (567 irreducible k-points) on 4 vCPUs (AMD EPYC), summing to 11 s.", "Together these used 84 vCPU-minutes."]}}